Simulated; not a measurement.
{"formula": "Zn2SiF8", "space_group": "C2/m", "property": "lattice thermal conductivity", "of": {"temperature_K": 600}, "method": {"name": "the phonons' Boltzmann equation with three-phonon, four-phonon and isotope scattering, and wave-like tunnelling between branches, on forces from r²SCAN", "program": "The DFT code, phono3py 4.13 and FourPhonon 1.3, with our own scripts for the force constants", "known_error": "In our tests near 300 K, some in PBEsol, crystals that were too anharmonic for this method or had imaginary modes came out at 0.3 to 4 times the measured value."}, "notes": ["The crystal is taken as perfectly ordered, and any mixing of its elements on one kind of site, as in a solid solution, would usually lower the conductivity, and greatly if their masses differ widely.", "An element's sites are numbered in the order in which the structure lists them.", "Wavevectors q are in the reciprocal axes of the conventional cell.", "The remaining notes are on the crystal's structure and ground state.", "The gap of a halide in r²SCAN is typically 25 to 35% too narrow, by our tests."], "caution": "Some of these results are doubtful; see the notes after them.", "structure": {"cell": {"a": 8.72, "b": 6.461, "c": 4.208, "beta": 90.17}, "sites": [["Zn", "4i", 0.3746, 0, 0.7529], ["Si", "2a", 0, 0, 0], ["F", "4i", 0.15, 0, 0.7436], ["F", "4i", 0.3957, 0, 0.2603], ["F", "8j", 0.0919, 0.1847, 0.2121]], "relaxed_in": "r²SCAN", "starting_structure": "a calculated one from the Alexandria database"}, "values": {"conductivity_W_per_m_K": null}, "ground_state": {"method": "r²SCAN", "program": "dft", "energy_above_hull_meV_per_atom": 65, "magnetic_order": "none"}, "notes_on_the_results": {"notes": ["The conductivity isn't settled, since at 600 K the calculated widths of its phonons are on average 10.3% of their frequencies, and we trust this perturbation theory only up to 8%. The fitted force constants give no imaginary phonon.", "The solution itself came to 2.07 W/(m K), as a mean over directions. That and the figures below may be far off, and count as no values. In our tests, crystals that were too anharmonic mostly came out at 0.4 to 0.9 times their measured conductivities, but CuI at 4 times. The force constants were fitted to the forces in 128 randomly displaced supercells, with Born charges found by perturbation theory with r²SCAN.", "By direction, the solution came to 1.69 W/(m K) along a, 2.53 along b and 1.98 along c.", "The heat capacity is 3.59 MJ/(m³ K). In displacements as large as classical thermal motion's, the cubic forces are 22% of the harmonic ones. The strongest bonds set that figure, which says little of a loosely held atom. Over all the modes, most of which carry little heat, the phonons' widths are on average 10.3% of their frequencies. Four-phonon collisions make 29% of the scattering of those that carry the heat.", "Half of the heat is carried by phonons below 60 cm⁻¹, and nine tenths below 247, in a spectrum that reaches 830 and whose widest gap runs from 552 to 663. Half is carried by free paths of over 5.7 nm, in modes that hold 0.98% of the heat capacity. Half is carried by phonons that are faster than 2.5 km/s, and half by those that live longer than 1.6 ps. These medians follow whichever modes still carry the heat, so more scattering can raise them.", "By frequency, in steps of 100 cm⁻¹ from zero, the shares of the heat are 70, 17, 4, 2, 2 and 1%, with 4% above 600. By branch, counted from the lowest at each wavevector, the first 6 carry 27, 26, 17, 4, 4 and 2%, and the other 27 together 19%.", "These are the 8 modes with the largest shares of the heat on this mesh of 770 wavevectors, each with its number of equivalent wavevectors, its frequency, speed and lifetime, and their joint share: branch 2 at q = (0, 0, 1/11), ×2, 17 cm⁻¹, 2.4 km/s, 42 ps, 2.6%; branch 2 at q = (0, 1/7, 0), ×2, 18 cm⁻¹, 2.5 km/s, 35 ps, 2.5%; branch 1 at q = (0, 1/7, 0), ×2, 15 cm⁻¹, 2.0 km/s, 51 ps, 2.4%; branch 3 at q = (1/5, 0, 0), ×2, 46 cm⁻¹, 5.7 km/s, 5.9 ps, 2.3%; branch 1 at q = (0, 1/7, 1/11), ×4, 22 cm⁻¹, 2.4 km/s, 20 ps, 2.1%; branch 1 at q = (0, 0, 1/11), ×2, 15 cm⁻¹, 2.4 km/s, 31 ps, 1.9%; branch 1 at q = (1/5, 1/7, 0), ×4, 22 cm⁻¹, 2.2 km/s, 20 ps, 1.9%; branch 3 at q = (0, 1/7, 0), ×2, 51 cm⁻¹, 6.7 km/s, 3.5 ps, 1.8%. The modes nearest Γ also stand for the longer waves that the mesh misses, so their shares, and those of the lowest frequencies, depend on the mesh. The four-phonon rates are sampled at random, so the lifetime and share of a mode that is scattered mostly that way can be far off.", "It would be 33% higher without four-phonon scattering, the same with one isotope of each element, and the same by relaxation times. Tunnelling between modes gives 29% of it, or 0.61 W/(m K), which is left out of the shares of the heat above. Our own correction for the longest sound waves, which phono3py's mesh samples poorly, gives 9% of the conductivity. In grains of 100 nm, whose walls scatter every phonon, it is 1.86 W/(m K), or 90% as much. That includes 0.61 W/(m K) of tunnelling, which was calculated again with the walls' scattering added to the modes' widths. Of the heat in those grains, tunnelling aside, half is carried below 69 cm⁻¹ and nine tenths below 310, and the lowest three branches carry 65%. With tunnelling, the conductivity within such a grain is 1.53 W/(m K) along a, 2.26 along b and 1.79 along c. Tunnelling isn't calculated again for the mean values without four-phonon scattering and with one isotope of each element, but is held at 0.61 W/(m K).", "By the fitted force constants, the lowest optical mode at Γ is 79 cm⁻¹, moving the atoms mostly along c, with 50% of its kinetic energy on Zn and 41% on F (28% on F3 and 13% on F1); and the lowest mode of the waves that double the cell, at the zone-boundary point q = (1, 0, 0), is 46 cm⁻¹, moving the atoms mostly along c, with 54% of its kinetic energy on Zn and 38% on F (22% on F3). A mode can be low because its atoms are heavy, so these shares needn't show which atom is held most loosely.", "At 600 K its phonons are strongly damped. Heat then also shifts their frequencies, which is left out, and can change the value by a third or more.", "A separate calculation of its harmonic spectrum, by frozen waves, found no imaginary mode at its own wavevectors."]}, "run_times": {"this_property": ["Drawing of randomly displaced supercells: 1 s on 4 vCPUs (AMD EPYC).", "r²SCAN single point, 118 runs: from 7 s (33 atoms, 2×2×2 k-mesh) to 31 s (55 atoms, 2×2×2 k-mesh) on 4 vCPUs, summing to 31 min.", "r²SCAN single point, 14 runs (55 atoms): from 5 s to 14 s (both of those: 12 k-points) on 16 vCPUs, summing to 2.2 min.", "r²SCAN DFPT permittivity and Born charges with their ground state (11 atoms, 90 k-points, further k-points of its own for the field's response): 10 s on 16 vCPUs (Intel Xeon).", "phono3py and FourPhonon, phonon Boltzmann transport with three-phonon scattering and randomly sampled four-phonon processes, after a fit of force constants to given forces (11 atoms, 770 three-phonon q-points): 6.0 min on 16 vCPUs (AMD EPYC).", "Together these used 4.3 vCPU-hours."]}}